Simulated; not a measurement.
{"material": "CoSi", "structure_type": "B20", "space_group": "P2_13 (198)", "method": "Plane-wave PAW DFT, on a perfect, fully ordered crystal. r²SCAN, PBEsol and RPBE each relaxed it at 0 K within its space group, and searched its primitive cell for a lower electronic or magnetic state. Each keeps its own lattice. The main method is r²SCAN, whose lattice and moments any further method takes, with no such search. Spin–orbit coupling is left out unless it's named. Each film or square line is a flawless single crystal at 295 K, with the bulk's bands, and with walls that are assumed to scatter every electron diffusely. Grain boundaries, liners, surface states and confinement are left out, so the narrowest widths only show that model's limit. It's solved in the relaxation-time approximation, in which each state takes the transport time of the nearest patch of the Fermi surface in the bulk's full Boltzmann solution for scattering by phonons. A mean is over 192 evenly spread orientations, as for long grains in series.", "lab_check": "This model passed its lab check on elemental metals' films. With diffuse faces the main method differed from 16 measured rises in resistivity of thin single-crystal films, of 6 elemental metals and nearly all from one laboratory, by 39% on average (12 too low), where our limit for passing is 50%, and gave about half of the one magnet's. It differed from 12 less certain values by a factor of 1.5 on average. An earlier study of this model missed a stricter limit on more films. Lines are unchecked. No compound has a firm check.", "conventional_cell_by_method": {"r²SCAN": {"a_A": 4.3824}, "PBEsol": {"a_A": 4.3857}, "RPBE": {"a_A": 4.4589}}, "primitive_cell_in_r²SCAN": {"vectors_A": [[4.3824, 0.0, 0.0], [0.0, 4.3824, 0.0], [0.0, 0.0, 4.3824]], "fractional_sites": [["Co", 0.1456, 0.1456, 0.1456], ["Co", 0.3544, 0.8544, 0.6456], ["Co", 0.8544, 0.6456, 0.3544], ["Co", 0.6456, 0.3544, 0.8544], ["Si", 0.8436, 0.8436, 0.8436], ["Si", 0.6564, 0.1564, 0.3436], ["Si", 0.1564, 0.3436, 0.6564], ["Si", 0.3436, 0.6564, 0.1564]]}, "doubts": ["Some of these results are doubtful; see the notes after them."], "largest_difference_from_a_fuller_solution_on_the_Cartesian_axes_at_5_to_20_nm_percent": {"r²SCAN": 1.1, "PBEsol": 0.9, "RPBE": 1.0}, "widths_nm": [2, 3, 4, 5, 7, 10, 15, 20, 30, 50], "mean_resistivity_uohm_cm": {"r²SCAN": {"bulk": 72.1, "film": [351.0, 275.0, 234.0, 208.0, 176.0, 149.0, 126.0, 114.0, 101.0, 89.3], "line": [700.0, 510.0, 412.0, 351.0, 280.0, 224.0, 177.0, 153.0, 127.0, 105.0]}, "PBEsol": {"bulk": 65.4, "film": [306.0, 240.0, 205.0, 182.0, 154.0, 131.0, 112.0, 101.0, 89.7, 80.0], "line": [606.0, 441.0, 356.0, 304.0, 243.0, 194.0, 155.0, 134.0, 112.0, 93.5]}, "RPBE": {"bulk": 70.5, "film": [321.0, 253.0, 216.0, 192.0, 163.0, 140.0, 119.0, 108.0, 95.9, 85.7], "line": [627.0, 459.0, 372.0, 319.0, 255.0, 205.0, 164.0, 142.0, 119.0, 99.8]}}, "least_and_most_of_the_orientations_tried_in_r²SCAN_uohm_cm": {"film": {"5 nm": [187.0, 227.0], "10 nm": [136.0, 162.0], "20 nm": [106.0, 121.0]}, "line": {"5 nm": [320.0, 366.0], "10 nm": [205.0, 234.0], "20 nm": [143.0, 160.0]}}, "by_top_face_in_r²SCAN_uohm_cm": {"(001), with the current along [100]": {"film": {"5 nm": 227.0, "10 nm": 162.0, "20 nm": 121.0}, "line": {"5 nm": 361.0, "10 nm": 234.0, "20 nm": 160.0}}, "(001), with the current at right angles to [100]": {"film": {"5 nm": 227.0, "10 nm": 161.0, "20 nm": 121.0}, "line": {"5 nm": 361.0, "10 nm": 234.0, "20 nm": 160.0}}, "(110), with the current along [001]": {"film": {"5 nm": 200.0, "10 nm": 147.0, "20 nm": 114.0}, "line": {"5 nm": 359.0, "10 nm": 232.0, "20 nm": 159.0}}, "(110), with the current at right angles to [001]": {"film": {"5 nm": 187.0, "10 nm": 136.0, "20 nm": 106.0}, "line": {"5 nm": 365.0, "10 nm": 230.0, "20 nm": 155.0}}, "(111), with the current along [10-1]": {"film": {"5 nm": 213.0, "10 nm": 151.0, "20 nm": 114.0}, "line": {"5 nm": 366.0, "10 nm": 230.0, "20 nm": 156.0}}, "(111), with the current at right angles to [10-1]": {"film": {"5 nm": 213.0, "10 nm": 151.0, "20 nm": 114.0}, "line": {"5 nm": 345.0, "10 nm": 220.0, "20 nm": 150.0}}}, "mean_resistivity_of_a_10_nm_line": {"range_across_methods_as_percent_of_their_mean": 14.0, "over_copper's_in_the_same_functional": {"r²SCAN": 27.5, "PBEsol": 24.2, "RPBE": 23.6}}, "mean_resistivity_of_a_5_nm_line": {"range_across_methods_as_percent_of_their_mean": 15.0, "over_copper's_in_the_same_functional": {"r²SCAN": 24.2, "PBEsol": 21.2, "RPBE": 20.6}}, "notes_on_the_results": {"doubts": ["Crystals of this chiral structure can have topological surface states that conduct, which this model lacks, so its narrow films and lines may be far too resistive."]}, "run_times": ["r²SCAN relaxation of the crystal, with a search for lower electronic states, in the DFT code (8 atoms): 58 s on 16 vCPUs (AMD EPYC).", "PBEsol relaxation of the crystal, with a search for lower electronic states, in the DFT code (8 atoms): 16 s on one H200.", "RPBE relaxation of the crystal, with a search for lower electronic states, in the DFT code (8 atoms): 18 s on one H200.", "r²SCAN phonons and phonon-limited resistivity, in the DFT code (8 atoms): 3,660 s on 32 vCPUs (AMD EPYC).", "PBEsol phonons and phonon-limited resistivity, in the DFT code (8 atoms): 1,962 s on 32 vCPUs (AMD EPYC).", "RPBE phonons and phonon-limited resistivity, in the DFT code (8 atoms): 549 s on 32 vCPUs (AMD EPYC)."]}